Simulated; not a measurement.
{"material": "amorphous Si₀.₈Sr₀.₂O₁.₈ on SiGe", "family": "amorphous insulators on silicon, germanium and other cubic channels", "design": {"channel": "SiGe", "host": "Si", "guest": "Sr", "share": 0.2, "nitrogen": 0}, "what": "one periodic stack of amorphous Si₀.₈Sr₀.₂O₁.₈ and SiGe(001), with two interfaces", "formula": "Sr9Ge44O97Si80", "method": "A stack is periodic, with two abrupt interfaces on SiGe(001), and has no native oxide, interlayer, hydrogen or fixed charge. The insulator has just enough extra anions to take the electrons of the faces' cut bonds. The channel is an unstrained, ordered cell of eight atoms, and not a random alloy. The insulator was melted and quenched between the faces by the learned potential PET-MAD, with every mass set to 25 u, under restraints that keep the channel whole, its back bonds free of anions, the anions apart and the film unpolarised. Then r²SCAN relaxed it for up to about eight steps at one k-point, with the channel's inner planes held, and lined up the two sides by the potentials at their atoms. The insulator's edges are medians over 6 cells of the glass alone, which PET-MAD quenched and r²SCAN relaxed. They are from PBE0 with 1/ε∞ of exact exchange, in one snapshot of PET-MAD's zero-point and 300 K vibrations. The channel's edges are HSE06's at r²SCAN's lattice, with the valence edge raised as spin–orbit coupling raises r²SCAN's. The code is our DFT code, but for the channel's lattice and spin–orbit shift and the glass's ε∞, which are VASP's.", "check_against_measurements": {"summary": "This method failed its check, against internal photoemission from one group on 12 channels and photoemission from seven groups on silicon. Between channels, a change in the insulator's conduction edge over the channel's valence edge was 0.68 eV off (root mean square), where 0.5 was allowed and predicting no change gives 0.70. A change of insulator was 0.69 eV off for electrons, against 0.64, and 0.87 for holes, against 0.92. Without silica, both were about twice as far off as predicting no change. Against internal photoemission, the conduction edges of insulators other than silica lay 0.5 eV too low on silicon, on average, and 0.5 eV too high on germanium. Barriers for holes were 0.7 eV too high on average, and Al₂O₃'s and HfO₂'s on silicon 0.9 to 2.3 eV too high. Nine of the alloy channels weren't compared, SiGe among them. The channel's gap, which the barrier for electrons subtracts, is unchecked, as are the density, the permittivity and the bonds.", "properties": {}}, "caveats": ["The potential feels no long-range field, and it sets where the ions near the interface end up, and so the interface's dipole. Melting eight pairs again in r²SCAN moved their mean barriers by up to 0.7 eV, and the standard errors leave that out.", "A stack has a gap if r²SCAN gives it over 0.3 eV at its one k-point. The others are averaged in, and the mean is unsound if they are the majority.", "By our own rule, a cell is partly crystallised if its cations' strongest Bragg peak is over half a perfect crystal's. Glassy ones have 0.15 to 0.4 of it, and some lie between.", "The hybrid's gaps of these glasses can miss those of real films by about 2 eV either way. Silica's is 9.9 eV against a measured 8.9 (Afanas'ev and Stesmans, 2000)."], "this_stack": {"electron_barrier_ev": 3.514, "hole_barrier_ev": 3.799, "r2scan_gap_at_one_k_point_ev": 0.215}, "mean_of_all_stacks": {"electron_barrier_ev": 3.106, "hole_barrier_ev": 4.207, "percent_with_a_gap": 60.0}, "partly_crystallised": false, "strongest_bragg_peak_of_the_cations": 0.197, "mean_atom_of_the_channel_faces": {"bonds_to_insulator_anions": 2.0, "bonds_to_insulator_cations": 0.0, "bonds_along_the_face": 0.0, "share_with_under_four_bonds": 0.062}, "largest_force_left_ev_angstrom": 0.16, "quench_ps": 13.8, "structure_from_learned_potential": {"lattice_angstrom": [[11.106, 0.0, 0.0], [0.0, 11.106, 0.0], [0.0, 0.0, 33.277]], "sites_fractional": [["Si", 0.9984, 0.0049, 0.4091], ["Ge", 0.2054, 0.2169, 0.4345], ["Si", 0.9713, 0.4755, 0.412], ["Ge", 0.2749, 0.7668, 0.4129], ["Si", 0.4824, 0.9789, 0.4188], ["Ge", 0.7445, 0.2756, 0.4237], ["Si", 0.4868, 0.5163, 0.4243], ["Ge", 0.802, 0.7941, 0.4096], ["Si", 0.1216, 0.3632, 0.378], ["Ge", 0.3711, 0.1325, 0.3821], ["Si", 0.1261, 0.8774, 0.3726], ["Ge", 0.3872, 0.6264, 0.3723], ["Si", 0.6054, 0.3819, 0.3798], ["Ge", 0.8662, 0.1389, 0.3761], ["Si", 0.6262, 0.8822, 0.3759], ["Ge", 0.8865, 0.6282, 0.3707], ["Si", 0.0011, 0.2505, 0.3338], ["Ge", 0.2544, 0.0067, 0.3346], ["Si", 0.0094, 0.7515, 0.3313], ["Ge", 0.245, 0.497, 0.336], ["Si", 0.4978, 0.2489, 0.3366], ["Ge", 0.7471, 0.0068, 0.3339], ["Si", 0.5105, 0.7536, 0.333], ["Ge", 0.7397, 0.5013, 0.3355], ["Si", 0.1223, 0.125, 0.292], ["Ge", 0.3778, 0.375, 0.292], ["Si", 0.1223, 0.625, 0.292], ["Ge", 0.3778, 0.875, 0.292], ["Si", 0.6223, 0.125, 0.292], ["Ge", 0.8778, 0.375, 0.292], ["Si", 0.6223, 0.625, 0.292], ["Ge", 0.8778, 0.875, 0.292], ["Si", 0.0027, 0.0, 0.2503], ["Ge", 0.2472, 0.25, 0.2503], ["Si", 0.0027, 0.5, 0.2503], ["Ge", 0.2472, 0.75, 0.2503], ["Si", 0.5027, 0.0, 0.2503], ["Ge", 0.7472, 0.25, 0.2503], ["Si", 0.5027, 0.5, 0.2503], ["Ge", 0.7472, 0.75, 0.2503], ["Si", 0.1223, 0.375, 0.2086], ["Ge", 0.3778, 0.125, 0.2086], ["Si", 0.1223, 0.875, 0.2086], ["Ge", 0.3778, 0.625, 0.2086], ["Si", 0.6223, 0.375, 0.2086], ["Ge", 0.8778, 0.125, 0.2086], ["Si", 0.6223, 0.875, 0.2086], ["Ge", 0.8778, 0.625, 0.2086], ["Si", 0.0027, 0.25, 0.1669], ["Ge", 0.2472, 0.0, 0.1669], ["Si", 0.0027, 0.75, 0.1669], ["Ge", 0.2472, 0.5, 0.1669], ["Si", 0.5027, 0.25, 0.1669], ["Ge", 0.7472, 0.0, 0.1669], ["Si", 0.5027, 0.75, 0.1669], ["Ge", 0.7472, 0.5, 0.1669], ["Si", 0.1223, 0.125, 0.1252], ["Ge", 0.3778, 0.375, 0.1252], ["Si", 0.1223, 0.625, 0.1252], ["Ge", 0.3778, 0.875, 0.1252], ["Si", 0.6223, 0.125, 0.1252], ["Ge", 0.8778, 0.375, 0.1252], ["Si", 0.6223, 0.625, 0.1252], ["Ge", 0.8778, 0.875, 0.1252], ["Si", 0.0064, 0.9922, 0.0854], ["Ge", 0.2543, 0.2486, 0.0836], ["Si", 0.0054, 0.4953, 0.0825], ["Ge", 0.2518, 0.7435, 0.0838], ["Si", 0.51, 0.9968, 0.0832], ["Ge", 0.7529, 0.2475, 0.0846], ["Si", 0.5038, 0.5029, 0.0838], ["Ge", 0.7481, 0.7483, 0.0789], ["Si", 0.1296, 0.3673, 0.0412], ["Ge", 0.3951, 0.13, 0.0431], ["Si", 0.118, 0.8614, 0.0439], ["Ge", 0.3898, 0.6335, 0.0396], ["Si", 0.6191, 0.3696, 0.0471], ["Ge", 0.8946, 0.1234, 0.0453], ["Si", 0.6191, 0.8786, 0.0356], ["Ge", 0.8849, 0.6165, 0.0383], ["Si", 0.0512, 0.2034, 0.0039], ["Ge", 0.2533, 0.9951, 0.0122], ["Si", 0.0342, 0.7167, 0.9984], ["Ge", 0.2454, 0.5112, 0.0025], ["Si", 0.5076, 0.1936, 0.9853], ["Ge", 0.7436, 0.0354, 0.0021], ["Si", 0.4609, 0.7924, 0.9939], ["Ge", 0.7367, 0.4904, 0.0032], ["O", 0.1227, 0.6247, 0.7181], ["O", 0.5639, 0.9165, 0.6046], ["O", 0.9789, 0.4098, 0.5193], ["O", 0.1444, 0.8706, 0.9006], ["O", 0.4736, 0.9585, 0.5342], ["O", 0.6772, 0.6563, 0.8976], ["O", 0.8029, 0.0238, 0.9525], ["O", 0.778, 0.401, 0.9605], ["O", 0.0746, 0.0116, 0.751], ["O", 0.1823, 0.1185, 0.5441], ["O", 0.9809, 0.0593, 0.9014], ["Si", 0.0441, 0.0942, 0.5617], ["Si", 0.6349, 0.0817, 0.7006], ["O", 0.514, 0.0206, 0.719], ["O", 0.915, 0.6848, 0.6897], ["Sr", 0.5094, 0.5922, 0.5848], ["O", 0.3176, 0.4805, 0.613], ["Si", 0.9931, 0.0206, 0.7903], ["O", 0.5941, 0.7673, 0.7836], ["O", 0.018, 0.5437, 0.4519], ["O", 0.647, 0.1635, 0.9938], ["O", 0.3514, 0.8881, 0.9808], ["O", 0.1463, 0.3903, 0.5736], ["O", 0.2871, 0.9474, 0.7223], ["O", 0.0942, 0.8447, 0.6915], ["Si", 0.0397, 0.9518, 0.8765], ["O", 0.3991, 0.3107, 0.9026], ["Si", 0.8723, 0.6056, 0.7287], ["O", 0.5645, 0.3326, 0.7587], ["O", 0.2718, 0.2377, 0.6109], ["O", 0.4249, 0.9383, 0.7861], ["O", 0.5844, 0.5916, 0.4508], ["Si", 0.0442, 0.7575, 0.9091], ["Si", 0.5932, 0.6319, 0.9349], ["O", 0.4066, 0.7536, 0.8387], ["O", 0.9388, 0.6828, 0.7666], ["O", 0.7223, 0.6118, 0.5184], ["O", 0.3451, 0.1488, 0.7582], ["O", 0.6512, 0.6058, 0.9789], ["O", 0.9554, 0.0024, 0.5386], ["Sr", 0.1769, 0.4388, 0.669], ["Si", 0.4828, 0.4234, 0.7859], ["O", 0.6063, 0.2206, 0.6908], ["O", 0.908, 0.4702, 0.7333], ["O", 0.9703, 0.2189, 0.5633], ["O", 0.0882, 0.6301, 0.8928], ["O", 0.4973, 0.5571, 0.7632], ["O", 0.3793, 0.8802, 0.4282], ["O", 0.3949, 0.3487, 0.5512], ["Si", 0.7878, 0.0728, 0.7787], ["O", 0.7903, 0.9804, 0.5938], ["Si", 0.8199, 0.9511, 0.5478], ["Si", 0.8402, 0.6687, 0.5425], ["O", 0.8998, 0.5343, 0.8526], ["O", 0.5084, 0.5137, 0.9217], ["O", 0.4998, 0.7451, 0.9479], ["Si", 0.4261, 0.1653, 0.899], ["O", 0.7437, 0.0761, 0.7337], ["O", 0.7096, 0.9959, 0.5182], ["Si", 0.6606, 0.0247, 0.6132], ["O", 0.114, 0.4167, 0.8562], ["Sr", 0.295, 0.535, 0.8431], ["Si", 0.1533, 0.9005, 0.7317], ["Si", 0.2946, 0.3643, 0.5841], ["O", 0.5485, 0.0125, 0.4609], ["O", 0.3892, 0.3214, 0.7056], ["Sr", 0.8041, 0.7315, 0.8346], ["Si", 0.3072, 0.5835, 0.4861], ["Si", 0.8401, 0.0909, 0.9117], ["O", 0.8275, 0.8102, 0.539], ["O", 0.709, 0.5686, 0.8014], ["O", 0.9747, 0.6395, 0.524], ["O", 0.5884, 0.6586, 0.6498], ["O", 0.3453, 0.0159, 0.5971], ["Si", 0.0372, 0.5292, 0.4995], ["Si", 0.3029, 0.2837, 0.7443], ["Sr", 0.2099, 0.6578, 0.5775], ["Si", 0.0906, 0.6674, 0.7647], ["O", 0.0904, 0.0909, 0.4336], ["O", 0.6828, 0.4405, 0.5843], ["Si", 0.6581, 0.5658, 0.675], ["O", 0.7791, 0.5082, 0.6552], ["O", 0.9913, 0.766, 0.954], ["Si", 0.3945, 0.016, 0.7462], ["Si", 0.6349, 0.0516, 0.8514], ["O", 0.9257, 0.4174, 0.5999], ["Si", 0.0069, 0.3586, 0.5645], ["O", 0.9727, 0.4389, 0.9201], ["O", 0.1402, 0.575, 0.7958], ["O", 0.4644, 0.1212, 0.9453], ["O", 0.5888, 0.7974, 0.492], ["O", 0.2501, 0.6947, 0.459], ["O", 0.9058, 0.9063, 0.4289], ["Si", 0.6238, 0.6274, 0.7691], ["Sr", 0.6905, 0.4521, 0.8641], ["O", 0.9504, 0.8303, 0.8784], ["Si", 0.4926, 0.8363, 0.8125], ["O", 0.6209, 0.149, 0.5956], ["O", 0.8646, 0.3868, 0.4248], ["O", 0.9759, 0.2518, 0.9659], ["O", 0.5531, 0.1519, 0.8729], ["Si", 0.5811, 0.9404, 0.5027], ["O", 0.1811, 0.5311, 0.5064], ["O", 0.5017, 0.4364, 0.8325], ["O", 0.0676, 0.9936, 0.8312], ["O", 0.1085, 0.6467, 0.641], ["O", 0.5734, 0.919, 0.8459], ["O", 0.4891, 0.3367, 0.9751], ["Si", 0.0586, 0.7043, 0.6808], ["Si", 0.5366, 0.3318, 0.71], ["Sr", 0.3705, 0.8793, 0.8996], ["O", 0.8275, 0.2384, 0.9081], ["O", 0.7121, 0.6245, 0.725], ["O", 0.6887, 0.2563, 0.4702], ["O", 0.6845, 0.0168, 0.6618], ["O", 0.9159, 0.1503, 0.7879], ["O", 0.1022, 0.059, 0.6063], ["O", 0.7589, 0.0317, 0.8763], ["Si", 0.4211, 0.4069, 0.9386], ["O", 0.2956, 0.4636, 0.9536], ["Si", 0.4378, 0.9125, 0.5805], ["O", 0.5766, 0.4545, 0.6901], ["Sr", 0.603, 0.2777, 0.5419], ["O", 0.1503, 0.1048, 0.9881], ["O", 0.3716, 0.4868, 0.4534], ["Si", 0.7983, 0.4911, 0.6066], ["Sr", 0.0258, 0.3809, 0.7853], ["Si", 0.2377, 0.1075, 0.5912], ["O", 0.8627, 0.9453, 0.7901], ["O", 0.3893, 0.6174, 0.5224], ["Si", 0.0175, 0.4992, 0.8775], ["O", 0.3279, 0.0776, 0.8827], ["O", 0.1669, 0.3074, 0.733], ["O", 0.6773, 0.1031, 0.808], ["O", 0.1487, 0.8022, 0.7682], ["Si", 0.8908, 0.3364, 0.9392], ["O", 0.8318, 0.6248, 0.5879], ["O", 0.3417, 0.3795, 0.7803], ["O", 0.1414, 0.6246, 0.9863], ["O", 0.7818, 0.7194, 0.4552], ["Si", 0.664, 0.6793, 0.4796], ["O", 0.3786, 0.7836, 0.5837]]}, "structure_after_r2scan": {"lattice_angstrom": [[11.106, 0.0, 0.0], [0.0, 11.106, 0.0], [0.0, 0.0, 33.277]], "sites_fractional": [["Si", 0.9953, 0.9993, 0.4112], ["Ge", 0.1987, 0.2071, 0.4403], ["Si", 0.9684, 0.4697, 0.4126], ["Ge", 0.269, 0.7641, 0.4139], ["Si", 0.476, 0.9757, 0.4188], ["Ge", 0.7404, 0.2703, 0.4242], ["Si", 0.4808, 0.5132, 0.4237], ["Ge", 0.7989, 0.7908, 0.4106], ["Si", 0.1256, 0.3584, 0.3793], ["Ge", 0.3636, 0.1341, 0.3825], ["Si", 0.1232, 0.8741, 0.3729], ["Ge", 0.3821, 0.6257, 0.3722], ["Si", 0.6006, 0.3778, 0.3801], ["Ge", 0.8657, 0.135, 0.3765], ["Si", 0.6237, 0.8813, 0.3759], ["Ge", 0.8836, 0.6251, 0.371], ["Si", 0.0007, 0.2504, 0.335], ["Ge", 0.2522, 0.0045, 0.3354], ["Si", 0.0066, 0.7495, 0.3316], ["Ge", 0.242, 0.494, 0.3359], ["Si", 0.4949, 0.2455, 0.3366], ["Ge", 0.7465, 0.0049, 0.3338], ["Si", 0.5083, 0.752, 0.3336], ["Ge", 0.7367, 0.4979, 0.3362], ["Si", 0.1223, 0.125, 0.292], ["Ge", 0.3778, 0.375, 0.292], ["Si", 0.1223, 0.625, 0.292], ["Ge", 0.3778, 0.875, 0.292], ["Si", 0.6223, 0.125, 0.292], ["Ge", 0.8778, 0.375, 0.292], ["Si", 0.6223, 0.625, 0.292], ["Ge", 0.8778, 0.875, 0.292], ["Si", 0.0027, 0.0, 0.2503], ["Ge", 0.2472, 0.25, 0.2503], ["Si", 0.0027, 0.5, 0.2503], ["Ge", 0.2472, 0.75, 0.2503], ["Si", 0.5027, 0.0, 0.2503], ["Ge", 0.7472, 0.25, 0.2503], ["Si", 0.5027, 0.5, 0.2503], ["Ge", 0.7472, 0.75, 0.2503], ["Si", 0.1223, 0.375, 0.2086], ["Ge", 0.3778, 0.125, 0.2086], ["Si", 0.1223, 0.875, 0.2086], ["Ge", 0.3778, 0.625, 0.2086], ["Si", 0.6223, 0.375, 0.2086], ["Ge", 0.8778, 0.125, 0.2086], ["Si", 0.6223, 0.875, 0.2086], ["Ge", 0.8778, 0.625, 0.2086], ["Si", 0.0027, 0.25, 0.1669], ["Ge", 0.2472, 0.0, 0.1669], ["Si", 0.0027, 0.75, 0.1669], ["Ge", 0.2472, 0.5, 0.1669], ["Si", 0.5027, 0.25, 0.1669], ["Ge", 0.7472, 0.0, 0.1669], ["Si", 0.5027, 0.75, 0.1669], ["Ge", 0.7472, 0.5, 0.1669], ["Si", 0.1223, 0.125, 0.1252], ["Ge", 0.3778, 0.375, 0.1252], ["Si", 0.1223, 0.625, 0.1252], ["Ge", 0.3778, 0.875, 0.1252], ["Si", 0.6223, 0.125, 0.1252], ["Ge", 0.8778, 0.375, 0.1252], ["Si", 0.6223, 0.625, 0.1252], ["Ge", 0.8778, 0.875, 0.1252], ["Si", 0.9999, 0.9974, 0.0838], ["Ge", 0.2537, 0.2491, 0.0836], ["Si", 0.002, 0.4966, 0.0826], ["Ge", 0.2487, 0.7452, 0.0839], ["Si", 0.5079, 0.9987, 0.083], ["Ge", 0.7488, 0.2524, 0.0841], ["Si", 0.5043, 0.502, 0.0846], ["Ge", 0.7467, 0.7478, 0.08], ["Si", 0.1242, 0.3646, 0.0417], ["Ge", 0.3935, 0.1321, 0.0421], ["Si", 0.1101, 0.8592, 0.0439], ["Ge", 0.3851, 0.6293, 0.0401], ["Si", 0.5974, 0.3549, 0.0462], ["Ge", 0.8874, 0.1305, 0.0416], ["Si", 0.616, 0.8746, 0.0363], ["Ge", 0.8742, 0.6135, 0.0385], ["Si", 0.0517, 0.2053, 0.9999], ["Ge", 0.2501, 0.9902, 0.0143], ["Si", 0.025, 0.7136, 0.9994], ["Ge", 0.2371, 0.5095, 0.0039], ["Si", 0.4944, 0.1863, 0.9816], ["Ge", 0.7351, 0.0291, 0.0018], ["Si", 0.4573, 0.7863, 0.9951], ["Ge", 0.7259, 0.4776, 0.0071], ["O", 0.0985, 0.6163, 0.7163], ["O", 0.5504, 0.9061, 0.6027], ["O", 0.9677, 0.3987, 0.5197], ["O", 0.1238, 0.8633, 0.8977], ["O", 0.4599, 0.9489, 0.5325], ["O", 0.6573, 0.6514, 0.8933], ["O", 0.8061, 0.003, 0.954], ["O", 0.8057, 0.3655, 0.9791], ["O", 0.0448, 0.0024, 0.747], ["O", 0.1674, 0.1128, 0.5442], ["O", 0.9597, 0.0543, 0.8967], ["Si", 0.031, 0.0863, 0.5626], ["Si", 0.6086, 0.0822, 0.6988], ["O", 0.4863, 0.0244, 0.7172], ["O", 0.8916, 0.6756, 0.6877], ["Sr", 0.4937, 0.5898, 0.585], ["O", 0.305, 0.4736, 0.6123], ["Si", 0.9675, 0.0137, 0.787], ["O", 0.5671, 0.7672, 0.7813], ["O", 0.0054, 0.5383, 0.4535], ["O", 0.632, 0.1423, 0.9846], ["O", 0.3485, 0.8814, 0.9821], ["O", 0.1276, 0.3861, 0.5765], ["O", 0.2616, 0.9461, 0.7198], ["O", 0.0719, 0.8352, 0.6885], ["Si", 0.0186, 0.9437, 0.8735], ["O", 0.3694, 0.3081, 0.9005], ["Si", 0.8483, 0.6018, 0.7277], ["O", 0.5416, 0.3308, 0.7562], ["O", 0.2558, 0.2312, 0.6112], ["O", 0.3985, 0.9369, 0.7842], ["O", 0.5799, 0.5829, 0.4511], ["Si", 0.0217, 0.7538, 0.909], ["Si", 0.582, 0.6217, 0.9324], ["O", 0.3855, 0.7551, 0.8388], ["O", 0.9175, 0.682, 0.7642], ["O", 0.7154, 0.6043, 0.5183], ["O", 0.3161, 0.1462, 0.7573], ["O", 0.6558, 0.5772, 0.9714], ["O", 0.9428, 0.9947, 0.5394], ["Sr", 0.1595, 0.4326, 0.6672], ["Si", 0.4608, 0.4208, 0.7841], ["O", 0.5824, 0.2209, 0.6877], ["O", 0.8781, 0.4661, 0.7344], ["O", 0.9566, 0.2101, 0.5654], ["O", 0.0583, 0.623, 0.8937], ["O", 0.4722, 0.5552, 0.7618], ["O", 0.3737, 0.8772, 0.4288], ["O", 0.3718, 0.337, 0.5495], ["Si", 0.7637, 0.0744, 0.7778], ["O", 0.7759, 0.9738, 0.5946], ["Si", 0.8081, 0.9426, 0.5489], ["Si", 0.83, 0.6596, 0.544], ["O", 0.8822, 0.5354, 0.8453], ["O", 0.4878, 0.511, 0.9186], ["O", 0.4968, 0.7362, 0.9495], ["Si", 0.3972, 0.1623, 0.897], ["O", 0.7127, 0.0804, 0.7338], ["O", 0.6991, 0.9845, 0.5187], ["Si", 0.6434, 0.0171, 0.6122], ["O", 0.0889, 0.4125, 0.8576], ["Sr", 0.2726, 0.5281, 0.8422], ["Si", 0.1292, 0.8942, 0.7285], ["Si", 0.278, 0.3571, 0.5841], ["O", 0.5426, 0.008, 0.4609], ["O", 0.3647, 0.3173, 0.7042], ["Sr", 0.7805, 0.7326, 0.8321], ["Si", 0.2985, 0.573, 0.4857], ["Si", 0.8225, 0.0786, 0.9132], ["O", 0.8213, 0.8013, 0.5414], ["O", 0.684, 0.5704, 0.7991], ["O", 0.9661, 0.6274, 0.527], ["O", 0.5721, 0.6591, 0.6487], ["O", 0.3356, 0.0125, 0.5957], ["Si", 0.0272, 0.5189, 0.5007], ["Si", 0.2782, 0.2816, 0.7431], ["Sr", 0.1942, 0.6499, 0.5761], ["Si", 0.069, 0.6629, 0.7626], ["O", 0.086, 0.0821, 0.4374], ["O", 0.662, 0.4339, 0.584], ["Si", 0.6364, 0.563, 0.6742], ["O", 0.7552, 0.4983, 0.6552], ["O", 0.9805, 0.7651, 0.9551], ["Si", 0.3672, 0.0148, 0.7445], ["Si", 0.6124, 0.0525, 0.8517], ["O", 0.9041, 0.4073, 0.6001], ["Si", 0.99, 0.3505, 0.5657], ["O", 0.9131, 0.4399, 0.914], ["O", 0.1187, 0.5726, 0.7946], ["O", 0.4321, 0.1163, 0.9433], ["O", 0.5805, 0.7893, 0.4914], ["O", 0.2429, 0.6861, 0.4591], ["O", 0.9017, 0.9017, 0.4308], ["Si", 0.5977, 0.6277, 0.767], ["Sr", 0.6759, 0.4518, 0.86], ["O", 0.9258, 0.8249, 0.8786], ["Si", 0.4678, 0.8372, 0.811], ["O", 0.6029, 0.1398, 0.5937], ["O", 0.8629, 0.378, 0.4232], ["O", 0.0071, 0.2593, 0.957], ["O", 0.5269, 0.1513, 0.8721], ["Si", 0.5708, 0.932, 0.5022], ["O", 0.1718, 0.5204, 0.5063], ["O", 0.4822, 0.4323, 0.8306], ["O", 0.0425, 0.9797, 0.8273], ["O", 0.0864, 0.6359, 0.639], ["O", 0.5524, 0.9208, 0.8431], ["O", 0.4849, 0.3284, 0.9687], ["Si", 0.0352, 0.6948, 0.6784], ["Si", 0.512, 0.3304, 0.7077], ["Sr", 0.3534, 0.8771, 0.9009], ["O", 0.8092, 0.2247, 0.9155], ["O", 0.6877, 0.622, 0.7234], ["O", 0.6849, 0.2543, 0.471], ["O", 0.661, 0.0131, 0.6613], ["O", 0.8953, 0.1463, 0.7858], ["O", 0.0914, 0.049, 0.6066], ["O", 0.7288, 0.0273, 0.8799], ["Si", 0.405, 0.4018, 0.9362], ["O", 0.2843, 0.4584, 0.9552], ["Si", 0.4234, 0.9055, 0.5789], ["O", 0.5482, 0.4558, 0.6887], ["Sr", 0.5813, 0.272, 0.541], ["O", 0.1501, 0.1014, 0.9891], ["O", 0.3657, 0.4792, 0.4525], ["Si", 0.7776, 0.4818, 0.6068], ["Sr", 0.0015, 0.3802, 0.7848], ["Si", 0.2251, 0.101, 0.5909], ["O", 0.8339, 0.9435, 0.7881], ["O", 0.38, 0.607, 0.5221], ["Si", 0.9878, 0.4973, 0.8753], ["O", 0.3028, 0.0717, 0.8798], ["O", 0.1428, 0.3082, 0.732], ["O", 0.6628, 0.1102, 0.8101], ["O", 0.1293, 0.7966, 0.7651], ["Si", 0.8856, 0.3254, 0.9417], ["O", 0.8146, 0.6159, 0.5893], ["O", 0.3198, 0.3763, 0.7791], ["O", 0.1323, 0.622, 0.9868], ["O", 0.7768, 0.7138, 0.4557], ["Si", 0.6582, 0.6726, 0.4794], ["O", 0.3598, 0.7789, 0.5828]]}, "definitions": "The barrier for holes is the channel's valence edge less the insulator's, and that for electrons is the insulator's conduction edge less the channel's. By our own rule, the glass's valence edge passes over one filled level for every 20 anions, which in oxides usually puts it 0.2 to 0.7 eV under the highest, and with nitrogen can put it further. Its conduction edge passes over up to as many empty levels that are spread over fewer than ten atoms.", "run_times": ["r²SCAN and HSE06 on the channel's crystal in our DFT code (8 atoms): 40 s on 16 vCPUs (AMD EPYC).", "melt, quench and vibrations of the glass with PET-MAD, 6 runs (112 atoms): 2,653 to 2,902 s each on 4 vCPUs (AMD EPYC).", "r²SCAN relaxation of the glass in our DFT code, 6 runs (112 atoms): 242 to 534 s each on 16 vCPUs (AMD EPYC, Intel Xeon).", "levels of the glass in our DFT code, once with HSE06 and twice with dielectric-dependent PBE0, 6 runs (112 atoms): 227 to 497 s each on 16 vCPUs (AMD EPYC, Intel Xeon).", "melt and quench of the insulator on the channel with PET-MAD, 10 runs (230 atoms): 450 to 1,558 s each on 16 vCPUs (AMD EPYC, Intel Xeon).", "r²SCAN relaxation of the stack in our DFT code, 10 runs (230 atoms): 196 to 459 s each on 16 vCPUs (AMD EPYC, Intel Xeon)."]}